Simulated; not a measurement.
{"material": "amorphous SiO₂/largely crystalline HfO₂ with an oxide layer of 75% Th and 25% Sr", "family": "dipole layers between amorphous silica and largely crystalline hafnia", "design": {"dopant": "Sr", "codopant": "Th", "share": 75}, "added_cations_1e14_per_cm2": {"Sr": 1.81, "Th": 5.44}, "method": "Learned potentials made this structure. NEP89 quenched the two films, and PET-MAD relaxed them, and then, with every mass set to 25 u, melted the middle of the stack at 5000 K, held it at 3200 K for 4.5 ps, cooled it to 1400 K in 9 ps and then to 100 K, and relaxed it. r²SCAN at 500 eV (PAW, Γ point, dipole correction) then relaxed it for up to 12 steps, towards 0.12 eV/Å. Atoms tagged 0 stayed where the potentials put them, and those tagged 2 moved as one body. The undoped stacks' and crystalline oxides' values were calculated beforehand in the DFT code, with the same PAW files. A threshold shift is the vacuum step of a blank, which is the same stack with a layer of HfO₂, less this stack's.", "check_against_measurements": "This method missed its check: for six elements, differences between mean shifts were 0.32 V off, where 0.25 was allowed and predicting no change gives 0.44. That supports a large change's direction, and not its size. The other quantities are unchecked. Measured with Sr alone, in other stacks: the most negative of five caps of unknown dose (Kirsch et al., Applied Physics Letters, 2008), whose shifts were 0.25 to 0.6 V in size (Sivasubramani et al., VLSI Symposium 2007). No measured shift was compared for Th.", "limits": "There is no silicon channel, gate metal or fixed charge, and the layer was put at the interface by hand. The potentials have no explicit long-range electrostatics. PET-MAD's energies favour large dipoles more than r²SCAN's do, so it probably exaggerates differences between layers. The slab's free faces can set its gap. The melt's height is fixed by an assumed volume for each oxide, which the added thickness mostly repeats.", "note": "This is one small glass. Its step scatters from glass to glass by 0.6 to 1.2 V, depending on the layer, so only the mean of many is a prediction. A state's shares are as the DFT code divides it among the atoms, and another division would give other shares.", "zero_of_the_shifts": "The blank only adds HfO₂ to HfO₂, which should shift nothing, yet its vacuum step lies 0.26 ± 0.05 V from that of the stack with no layer, for an unknown cause. So the zero of these shifts is unsure by about that much, and those from the blank were mostly more negative than the measured ones.", "threshold_shift_of_all_cells_V": {"mean": -0.555, "standard_error": 0.072, "cells": 128, "mean_from_the_stack_with_no_layer": -0.291}, "r2SCAN": {"vacuum_step_hafnia_less_silica_eV": -1.091, "slab_gap_eV": 4.237, "highest_filled_state_shares": {"Si": 0.0, "O": 0.94, "Hf": 0.04, "Sr": 0.0, "Th": 0.01}, "lowest_empty_state_shares": {"Si": 0.01, "O": 0.45, "Hf": 0.21, "Sr": 0.01, "Th": 0.31}, "threshold_shift_V": -0.991, "largest_force_left_eV_per_angstrom": 0.088, "dopants": {"Sr": {"effective_coordination_number": 5.64, "oxygen_bond_angstrom": 2.602, "share_of_its_oxygens_on_Si": 0.42, "share_of_its_oxygens_on_Hf": 0.75}, "Th": {"effective_coordination_number": 5.85, "oxygen_bond_angstrom": 2.36, "share_of_its_oxygens_on_Si": 0.6, "share_of_its_oxygens_on_Hf": 0.47}}, "Si_O_Si_bridges": 39, "oxygens_on_one_Si": 18, "O_O_bonds": 0}, "structure_from_the_learned_potentials": {"cell_angstrom": [10.5, 10.5, 30.0], "elements": "Si Si Si O O Si O Si O O O O O Si O Si O Si O O O Si O O Si O O O O O Si Si Si O Si Si O Si O O O O Si O Si O O O O O Si Si O O O Si Si O O O Si O O Si O O O O O O O O Hf O O O Hf O O O O O O O O O O O Hf Hf O O O O Hf O Hf Hf Hf Hf Hf O O O O Hf O Hf O Hf Hf O O O O Hf O O Hf O Hf Hf Hf O O Hf Hf O Hf Hf O O O O Hf O O O O O O O O O O O O O O Sr Th O O Th O O Th Th Sr Th O O O O Th O", "tags": "1000001001111010101000100000111111001100000110100011111111101111011010001222122122122221111112211121212112121222112111222112211122122121112212211111111111111111111111", "positions_angstrom": [[6.132, 7.446, 13.722], [4.351, 6.326, 9.031], [2.448, 8.462, 8.182], [2.838, 4.144, 6.342], [7.627, 9.33, 5.485], [5.653, 1.527, 7.932], [5.086, 0.819, 9.245], [7.677, 0.293, 6.179], [6.146, 0.677, 6.613], [1.625, 2.453, 15.719], [10.491, 7.261, 13.072], [3.99, 6.095, 10.58], [4.131, 0.432, 13.666], [7.079, 5.138, 6.285], [8.331, 2.384, 12.057], [1.261, 4.443, 6.592], [1.916, 3.755, 10.51], [0.442, 7.311, 6.533], [7.739, 7.589, 13.954], [1.574, 8.473, 6.799], [0.241, 3.421, 5.791], [9.214, 2.897, 6.108], [8.15, 4.61, 14.012], [8.537, 1.519, 5.448], [8.112, 7.9, 6.115], [5.745, 7.101, 8.873], [7.882, 7.853, 7.736], [10.353, 6.924, 7.984], [9.807, 3.719, 10.362], [2.824, 2.518, 12.534], [0.173, 7.402, 9.583], [9.538, 2.234, 11.036], [10.424, 8.805, 12.327], [0.444, 5.968, 10.319], [7.291, 6.694, 8.725], [4.309, 4.074, 7.021], [6.246, 0.631, 12.003], [6.838, 2.01, 12.669], [3.362, 9.729, 8.53], [4.557, 2.524, 7.333], [8.149, 4.062, 5.723], [8.451, 0.153, 7.597], [8.473, 1.536, 8.465], [9.92, 8.233, 10.819], [3.761, 0.128, 9.817], [7.405, 5.312, 7.877], [1.451, 8.366, 9.446], [3.285, 7.091, 8.097], [7.002, 2.208, 8.535], [9.685, 7.836, 5.68], [4.997, 10.217, 12.518], [9.521, 3.94, 14.541], [7.978, 6.469, 10.167], [5.388, 6.999, 15.102], [9.673, 2.328, 14.511], [1.019, 6.159, 13.814], [1.988, 2.276, 11.198], [9.134, 1.19, 9.886], [0.105, 4.779, 13.59], [4.376, 4.826, 8.455], [4.973, 5.528, 15.711], [9.224, 9.637, 13.0], [2.595, 1.214, 10.147], [0.649, 4.46, 9.77], [0.984, 4.418, 8.212], [0.481, 1.8, 11.665], [4.126, 9.846, 11.181], [9.368, 2.627, 7.705], [9.829, 4.19, 16.138], [7.318, 6.586, 5.55], [1.026, 5.926, 5.955], [5.529, 4.662, 6.095], [1.12, 9.802, 20.451], [3.849, 6.406, 22.729], [6.336, 1.16, 24.488], [3.849, 9.906, 22.731], [6.944, 2.679, 20.348], [6.378, 6.407, 22.531], [1.131, 6.402, 22.552], [2.324, 2.806, 19.965], [6.335, 4.658, 24.486], [3.536, 1.153, 24.549], [7.484, 0.689, 19.671], [8.776, 8.154, 24.552], [1.09, 4.653, 24.509], [6.336, 8.163, 24.481], [9.105, 2.9, 22.737], [0.402, 2.891, 18.144], [6.08, 9.9, 20.344], [3.805, 7.624, 19.372], [0.118, 9.746, 18.614], [6.088, 4.691, 20.448], [3.569, 3.43, 17.748], [6.378, 9.914, 22.527], [2.387, 6.404, 24.132], [3.757, 5.774, 16.736], [0.287, 6.555, 20.172], [0.318, 2.862, 20.189], [10.223, 1.151, 23.032], [10.276, 1.957, 16.445], [7.628, 9.905, 24.116], [3.39, 5.681, 19.36], [1.132, 9.905, 22.551], [1.292, 9.575, 12.616], [0.138, 4.719, 20.928], [2.387, 2.902, 24.132], [6.084, 6.244, 12.622], [10.22, 4.651, 23.034], [8.57, 0.87, 17.017], [7.628, 6.404, 24.119], [2.387, 9.904, 24.132], [9.105, 9.902, 22.735], [10.165, 8.276, 20.958], [5.043, 9.396, 18.713], [6.38, 2.903, 22.529], [3.726, 1.735, 19.155], [6.123, 4.858, 16.707], [8.737, 6.234, 19.678], [7.628, 2.901, 24.118], [3.536, 8.154, 24.548], [4.967, 4.656, 23.013], [8.645, 9.887, 18.443], [4.984, 4.757, 18.557], [1.133, 2.898, 22.55], [3.851, 2.905, 22.733], [6.964, 6.657, 20.396], [4.375, 9.621, 16.761], [5.58, 8.844, 13.167], [4.966, 8.158, 23.01], [4.968, 1.156, 23.012], [5.185, 8.055, 20.93], [1.092, 8.155, 24.509], [8.774, 4.651, 24.55], [5.842, 6.654, 18.746], [10.221, 8.154, 23.034], [2.724, 0.083, 19.706], [10.474, 1.006, 20.886], [3.992, 0.935, 17.24], [1.092, 1.155, 24.509], [8.778, 1.15, 24.55], [1.057, 6.523, 15.398], [9.106, 6.403, 22.74], [3.534, 4.655, 24.547], [5.118, 1.218, 20.804], [3.012, 8.242, 17.636], [6.176, 9.884, 15.951], [4.611, 4.439, 14.59], [7.573, 8.632, 19.734], [7.041, 1.576, 14.226], [5.586, 2.379, 16.029], [1.813, 4.561, 17.087], [8.723, 3.116, 19.877], [2.438, 5.929, 13.16], [4.129, 4.677, 12.308], [8.877, 8.591, 16.872], [2.664, 9.571, 15.536], [1.948, 0.708, 14.1], [0.981, 8.512, 16.697], [8.43, 6.041, 17.253], [8.394, 6.011, 12.301], [2.03, 7.907, 20.234], [5.709, 2.783, 18.76], [0.588, 6.386, 18.165], [5.895, 3.261, 12.304], [8.145, 10.075, 14.932], [0.161, 0.016, 15.634]]}, "structure_after_r2SCAN": {"cell_angstrom": [10.5, 10.5, 30.0], "elements": "Si Si Si O O Si O Si O O O O O Si O Si O Si O O O Si O O Si O O O O O Si Si Si O Si Si O Si O O O O Si O Si O O O O O Si Si O O O Si Si O O O Si O O Si O O O O O O O O Hf O O O Hf O O O O O O O O O O O Hf Hf O O O O Hf O Hf Hf Hf Hf Hf O O O O Hf O Hf O Hf Hf O O O O Hf O O Hf O Hf Hf Hf O O Hf Hf O Hf Hf O O O O Hf O O O O O O O O O O O O O O Sr Th O O Th O O Th Th Sr Th O O O O Th O", "tags": "1000001001111010101000100000111111001100000110100011111111101111011010001222122122122221111112211121212112121222112111222112211122122121112212211111111111111111111111", "positions_angstrom": [[6.108, 7.384, 13.597], [4.351, 6.326, 9.031], [2.448, 8.462, 8.182], [2.838, 4.144, 6.342], [7.627, 9.33, 5.485], [5.653, 1.527, 7.932], [5.08, 0.83, 9.246], [7.677, 0.293, 6.179], [6.146, 0.677, 6.613], [1.627, 2.399, 15.577], [10.535, 7.265, 13.0], [3.959, 6.132, 10.564], [4.268, 0.446, 13.699], [7.079, 5.138, 6.285], [8.308, 2.39, 11.98], [1.261, 4.443, 6.592], [1.918, 3.766, 10.511], [0.442, 7.311, 6.533], [7.701, 7.596, 13.863], [1.574, 8.473, 6.799], [0.241, 3.421, 5.791], [9.214, 2.897, 6.108], [8.092, 4.574, 13.954], [8.537, 1.519, 5.448], [8.112, 7.9, 6.115], [5.745, 7.101, 8.873], [7.882, 7.853, 7.736], [10.353, 6.924, 7.984], [9.812, 3.717, 10.337], [2.859, 2.428, 12.452], [0.177, 7.398, 9.562], [9.546, 2.232, 11.007], [10.451, 8.803, 12.234], [0.451, 5.972, 10.312], [7.291, 6.694, 8.725], [4.309, 4.074, 7.021], [6.332, 0.494, 11.957], [6.84, 1.934, 12.58], [3.362, 9.729, 8.53], [4.557, 2.524, 7.333], [8.149, 4.062, 5.723], [8.451, 0.153, 7.597], [8.473, 1.536, 8.465], [9.894, 8.233, 10.754], [3.729, 0.165, 9.79], [7.405, 5.312, 7.877], [1.456, 8.357, 9.444], [3.285, 7.091, 8.097], [7.002, 2.208, 8.535], [9.685, 7.836, 5.68], [5.013, 10.19, 12.484], [9.473, 3.885, 14.414], [8.016, 6.457, 10.127], [5.36, 6.912, 14.965], [9.675, 2.286, 14.338], [1.006, 6.084, 13.689], [1.976, 2.259, 11.143], [9.161, 1.175, 9.863], [0.01, 4.764, 13.418], [4.376, 4.826, 8.455], [4.962, 5.433, 15.554], [9.251, 9.626, 12.895], [2.543, 1.254, 10.017], [0.653, 4.467, 9.767], [0.984, 4.418, 8.212], [0.481, 1.797, 11.633], [4.044, 9.941, 11.191], [9.368, 2.627, 7.705], [9.805, 4.12, 15.999], [7.318, 6.586, 5.55], [1.026, 5.926, 5.955], [5.529, 4.662, 6.095], [1.173, 9.675, 20.237], [3.891, 6.281, 22.506], [6.378, 1.034, 24.265], [3.891, 9.78, 22.508], [6.958, 2.534, 20.136], [6.42, 6.281, 22.308], [1.173, 6.277, 22.329], [2.337, 2.699, 19.671], [6.377, 4.532, 24.262], [3.578, 1.027, 24.326], [7.504, 0.56, 19.491], [8.818, 8.028, 24.328], [1.132, 4.527, 24.285], [6.378, 8.037, 24.258], [9.147, 2.774, 22.514], [0.372, 2.783, 17.965], [6.074, 9.773, 20.113], [3.815, 7.48, 19.148], [0.158, 9.636, 18.422], [6.088, 4.562, 20.238], [3.64, 3.29, 17.491], [6.42, 9.788, 22.304], [2.43, 6.278, 23.909], [3.743, 5.679, 16.563], [0.283, 6.441, 19.962], [0.33, 2.737, 19.993], [10.265, 1.026, 22.808], [10.263, 1.889, 16.267], [7.671, 9.779, 23.893], [3.378, 5.533, 19.128], [1.174, 9.779, 22.328], [1.326, 9.572, 12.468], [0.172, 4.601, 20.705], [2.429, 2.776, 23.908], [6.112, 6.16, 12.521], [10.262, 4.525, 22.811], [8.603, 0.756, 16.872], [7.67, 6.278, 23.895], [2.429, 9.778, 23.909], [9.147, 9.776, 22.512], [10.181, 8.171, 20.736], [5.059, 9.278, 18.48], [6.422, 2.777, 22.306], [3.752, 1.606, 18.906], [6.119, 4.75, 16.518], [8.741, 6.12, 19.453], [7.67, 2.775, 23.895], [3.578, 8.028, 24.325], [5.009, 4.53, 22.789], [8.683, 9.773, 18.289], [5.001, 4.617, 18.36], [1.175, 2.772, 22.326], [3.893, 2.779, 22.51], [6.973, 6.535, 20.176], [4.363, 9.471, 16.526], [5.465, 8.719, 13.005], [5.008, 8.032, 22.787], [5.01, 1.03, 22.788], [5.198, 7.928, 20.708], [1.134, 8.029, 24.286], [8.816, 4.525, 24.326], [5.838, 6.527, 18.539], [10.263, 8.028, 22.811], [2.775, -0.04, 19.504], [10.513, 0.874, 20.67], [3.933, 0.781, 16.989], [1.134, 1.03, 24.286], [8.82, 1.024, 24.327], [1.03, 6.377, 15.28], [9.148, 6.278, 22.516], [3.577, 4.53, 24.324], [5.132, 1.092, 20.586], [3.016, 8.134, 17.448], [6.18, 9.691, 15.759], [4.595, 4.35, 14.43], [7.574, 8.503, 19.528], [7.066, 1.541, 14.138], [5.458, 2.28, 15.77], [1.831, 4.448, 17.0], [8.735, 2.986, 19.702], [2.418, 5.816, 13.05], [4.141, 4.61, 12.198], [8.92, 8.498, 16.694], [2.662, 9.377, 15.298], [2.0, 0.642, 14.018], [0.981, 8.394, 16.517], [8.374, 5.987, 16.993], [8.433, 5.996, 12.239], [2.061, 7.783, 20.039], [5.729, 2.634, 18.543], [0.619, 6.318, 17.981], [5.839, 3.115, 12.16], [8.145, 10.016, 14.808], [0.216, -0.033, 15.467]]}, "run_times": ["melt and quench of 2 cells with the learned potential PET-MAD, 64 runs (166 atoms): 2,112 to 5,669 s each on 4 vCPUs (AMD EPYC, Intel Xeon).", "r²SCAN relaxation, 128 runs (166 atoms): 172 to 1,540 s each on 16 vCPUs (AMD EPYC, Intel Xeon).", "HSE06 single point, 4 runs (166 atoms): 456 to 964 s each on 16 vCPUs (AMD EPYC, Intel Xeon)."]}